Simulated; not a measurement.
{"formula": "Rb3CeAc2Se6", "space_group": "C2/m", "property": "refractive index and optical absorption", "method": {"name": "r²SCAN+rVV10 by independent particles, moved to HSE06's gap, without excitons, local fields, phonons or spin–orbit coupling", "program": "dft", "known_error": "We have no test on magnets, and in our tests on 54 other crystals with direct gaps over 1.2 eV, it missed the refractive index measured below the gap by 3% on average."}, "notes": ["Spin–orbit coupling, which is left out, splits a partly filled f shell, and may change the gap and this spectrum markedly.", "The onsets share the error of HSE06's gap. We have no test on such magnets, and in our tests on 44 magnetic insulators of 3d metals HSE06 missed the measured gap by 0.7 eV on average.", "Coordinates of k are in the reciprocal axes of the conventional cell.", "The remaining notes are on the crystal's structure and ground state.", "r²SCAN leaves the 4f electron of trivalent Ce at the Fermi level, which can make an insulator a metal. A partly filled 4f shell has several states in r²SCAN, and a calculation can end in one that is up to 0.1 eV per atom above the lowest.", "r²SCAN+rVV10 can choose the wrong magnetic order, or give one to a crystal that really has none."], "caution": "Some of these results are doubtful; see the notes after them.", "structure": {"cell": {"a": 7.825, "b": 13.555, "c": 8.316, "beta": 108.32}, "sites": [["Rb", "2a", 0, 0, 0], ["Rb", "4g", 0, 0.3321, 0], ["Ce", "2d", 0, 0.5, 0.5], ["Ac", "4h", 0, 0.1666, 0.5], ["Se", "4i", 0.2461, 0, 0.7082], ["Se", "8j", 0.2313, 0.3382, 0.7083]], "relaxed_in": "r²SCAN+rVV10", "starting_structure": "a calculated one from the Alexandria database"}, "values": {"refractive_index_at_long_wavelengths": 2.0, "electronic_permittivity": 4.0, "refractive_index_at_589_nm": 2.05, "refractive_index_at_589_nm_by_polarisation": {"perpendicular to the ab plane": 1.99, "along b": 2.08, "along a": 2.08}, "birefringence_at_long_wavelengths": 0.079, "birefringence_at_589_nm": 0.09, "abbe_number": 27, "onset_of_direct_absorption_at_1_per_μm_eV": 4.99, "onset_above_band_gap_eV": 1.82, "onset_of_direct_absorption_at_10_per_μm_eV": 5.27, "direct_absorption_at_589_nm_per_μm": 0, "efficiency_of_an_ideal_solar_cell_0.5_μm_thick_by_direct_absorption_percent": 0.5}, "ground_state": {"method": "r²SCAN+rVV10", "program": "dft", "energy_above_hull_meV_per_atom": 3, "magnetic_order": "ferromagnetic", "kind_of_order_is_decided_in_this_method": false}, "notes_on_the_results": {"notes": ["Every transition is moved up by 2.24 eV, which makes the least direct gap 3.34 eV, as in HSE06. The band gap in HSE06 is 3.17 eV, and without a phonon or the flip of a spin nothing is absorbed between the two.", "The transition across r²SCAN+rVV10's least direct gap, at the zone-boundary point k = (0, 1, 0.5), is forbidden or nearly so: its Kane energy 2|p|²/m is under 0.01 eV. The first transition at that point whose mean Kane energy is 1 eV or more lies 2.46 eV higher.", "Direct absorption that is under 1 per μm, but can still matter in a thick piece, begins at the least direct gap of 3.34 eV.", "Some polarisation reaches 1 per μm at 3.36 eV, but from 3.40 to 4.98 eV none does, and only at 5.00 eV do they all. The first polarisation lies along b and the last perpendicular to the ab plane, 90° apart. In between, the strongest absorption falls back to 0.07 per μm, at 4.74 eV.", "Up to 10 eV, the mean ε₂, smoothed by 0.1 eV, has peaks of 5.4 at 6.2 eV and 7.4 at 8.4 eV.", "Sunlight (AM1.5G) offers 1.1 mA/cm² above the band gap of 3.17 eV, of which a film 500 nm thick on a mirror, with no reflection at its front, absorbs 0.2 by direct transitions. With only the radiative loss of a perfect absorber with that gap, a film's efficiency would be 0.5%. That is as uncertain as the absorption near the edge.", "The shift exceeds the gap that it corrects, so the strength of the absorption near the edge is uncertain. Where that absorption is strong, the index is uncertain too, even at long wavelengths. In a magnet one shift for all transitions is crude, and those within an ion's own shell, which colour many such crystals, are missing. r²SCAN+rVV10 misplaces the f levels of Ce, so the transitions from or to them are unreliable.", "A weaker band lies below the main absorption, and the onset at 1 per μm may be either's.", "The remaining notes are on the crystal's structure and ground state.", "The magnetic order is undecided, since the lowest states are too close to rank with confidence. The spins lie 7.8 Å or more apart and hardly couple, so they would be paramagnetic at all but the lowest temperatures.", "Beside the open 4f shell of trivalent Ce, the gap in r²SCAN+rVV10 usually opens at the 4f levels, and one of this size was typically a third of HSE06's in our tests."]}, "run_times": {"this_property": ["HSE06 single point with band energies (12 atoms, 18 k-points, bands at 5 k-points, spin-polarised): 6.9 min on 32 vCPUs (Intel Xeon).", "r²SCAN+rVV10 single point with independent-particle optics, 2 runs (12 atoms, 100 k-points, spin-polarised): 1.8 min (1 k-point for the optics, 57 empty bands) and 21 min (108 empty bands, k·p interpolation between the k-points) on 16 vCPUs (Intel Xeon).", "Together these used 9.9 vCPU-hours."]}}